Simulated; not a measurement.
{"formula": "C9H15NO", "space_group": "P2_1", "property": "band gap", "method": {"name": "HSE06, without phonons or spin–orbit coupling, but for the values that name the coupling", "program": "dft", "known_error": "In our tests on crystals of molecules or rare-gas atoms, HSE06's gap was 2 to 4.6 eV narrower than our G₀W₀'s and 3.8 narrower than one measured band gap, though 0.3 above one edge of absorption."}, "notes": ["Coordinates of k are in the reciprocal axes of the conventional cell."], "values": {"band_gap_eV": 6.41, "gap_type": "indirect", "valence_top_at": "zone-boundary point k = (0, 0, 0.5)", "conduction_bottom_at": "zone-boundary point k = (0.5, 0, −0.5)", "least_direct_gap_eV": 6.45, "least_direct_gap_at": "zone-boundary point k = (0.5, 0, −0.5)", "band_gap_with_spin_orbit_eV": 6.41}, "structure": {"cell": {"a": 5.12, "b": 8.321, "c": 9.706, "beta": 97.14}, "sites": [["C", "2a", 0.0236, -0.0011, 0.258], ["C", "2a", 0.0396, 0.6634, 0.807], ["C", "2a", 0.0408, 0.3852, 0.8651], ["C", "2a", 0.0659, 0.7882, 0.6961], ["C", "2a", 0.0977, 0.2129, 0.8281], ["C", "2a", 0.2013, 0.2957, 0.3947], ["C", "2a", 0.2899, 0, 0.3451], ["C", "2a", 0.2763, 0.4719, 0.9455], ["C", "2a", 0.2879, 0.1313, 0.4561], ["H", "2a", 0.0789, 0.6561, 0.2256], ["H", "2a", 0.1193, 0.8894, 0.0689], ["H", "2a", 0.1235, 0.2012, 0.1362], ["H", "2a", 0.1207, 0.9052, 0.7419], ["H", "2a", 0.1265, 0.4769, 0.6722], ["H", "2a", 0.1646, 0.1407, 0.9195], ["H", "2a", 0.1519, 0.0948, 0.5293], ["H", "2a", 0.2207, 0.752, 0.6339], ["H", "2a", 0.1937, 0.3826, 0.4787], ["H", "2a", 0.2525, 0.2083, 0.7599], ["H", "2a", 0.3345, 0.8832, 0.3945], ["H", "2a", 0.3481, 0.3406, 0.331], ["H", "2a", 0.399, 0.7129, 0.9471], ["H", "2a", 0.4429, 0.0251, 0.2787], ["H", "2a", 0.4823, 0.1407, 0.5171], ["O", "2a", 0.4446, 0.4106, 0.0319], ["N", "2a", 0.2702, 0.6266, 0.9054]], "relaxed_in": "r²SCAN+rVV10", "starting_structure": "a measured one from the Crystallography Open Database"}, "ground_state": {"method": "r²SCAN+rVV10", "program": "dft", "energy_above_hull_meV_per_atom": 75, "band_gap_eV": 5.2, "magnetic_order": "none"}, "notes_on_the_results": {"notes": ["Spin–orbit coupling doesn't change the gap in r²SCAN on this structure, and so is taken not to change HSE06's.", "The remaining notes are on the crystal's structure and ground state.", "Its volume ends 8% smaller than in the measured structure from which it began. The calculation leaves out thermal and zero-point expansion."]}, "run_times": {"this_property": ["HSE06 single point with band energies (52 atoms, 16 k-points, bands at 5 k-points): 29 s on 16 vCPUs (Intel Xeon).", "r²SCAN single point, 2 runs (52 atoms): 8 s (24 k-points) and 16 s (96 k-points) on 16 vCPUs (AMD EPYC).", "r²SCAN single point with band energies, 3 runs (52 atoms, 24 k-points): from 12 s (bands at 10 k-points) to 35 s (bands at 46 k-points) on 16 vCPUs (Intel Xeon), summing to 81 s.", "r²SCAN+SOC single point with band energies (52 atoms, 24 k-points, with a search for the band edges over many further k-points): 1.9 min on 16 vCPUs (Intel Xeon).", "Together these used 66 vCPU-minutes.", "Of these, the runs added for a study of the band edges with spin–orbit coupling (methods run: r²SCAN, r²SCAN+SOC) used 59 vCPU-minutes.", "A calculation may also rest on runs that weren't added for it."]}}